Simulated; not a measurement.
{"material": "amorphous SiO₂/largely crystalline HfO₂ with an oxide layer of Ho, at 10.9×10¹⁴ cations/cm²", "family": "thinner and thicker dipole layers between amorphous silica and largely crystalline hafnia", "design": {"dopant": "Ho", "codopant": null, "share": 50, "cations": 12}, "added_cations_1e14_per_cm2": {"Ho": 10.88}, "method": "Learned potentials made this structure. NEP89 quenched the two films, and PET-MAD relaxed them, and then, with every mass set to 25 u, melted the middle of the stack at 5000 K, held it at 3200 K for 4.5 ps, cooled it to 1400 K in 9 ps and then to 100 K, and relaxed it. r²SCAN in our DFT code at 500 eV (PAW, Γ point, dipole correction) then relaxed it for up to 12 steps, towards 0.12 eV/Å. Atoms tagged 0 stayed where the potentials put them, and those tagged 2 moved as one body. The undoped stacks' and crystalline oxides' values were calculated beforehand in our DFT code, with the same PAW files. A threshold shift is the vacuum step of a blank, which is the same stack with a layer of HfO₂, less this stack's. The learned potential is poor for open 4f shells, so it melted Y in place of Ho, and only the DFT relaxation tells the two apart. There Ho is trivalent, with its 4f electrons held in the core, so their levels are left out of the gap. The blank's layer has as many cations as this one. What HSE06 adds to the blank is taken from a blank with eight. No cell was tested for whether bonds still join the silica to the hafnia.", "check_against_measurements": "At this dose the method failed its check. With La, Al and Y, mean shifts from the blank were 0.37 V off, where predicting no shift gives 0.29, though the three came out in the measured order. From the stack with no layer, which wasn't the check's zero, they were 0.20 V off. The measured values were interpolated or scaled from other doses, and the other elements and quantities are unchecked at this one. No measured shift was compared for Ho.", "limits": "There is no silicon channel, gate metal or fixed charge, and the layer was put at the interface by hand. The potentials have no explicit long-range electrostatics. PET-MAD's energies favour large dipoles more than r²SCAN's do, so it probably exaggerates differences between layers. The slab's free faces can set its gap. The melt's height is fixed by an assumed volume for each oxide, which the added thickness mostly repeats.", "note": "This is one small glass. Its step scatters from glass to glass by 0.6 to 1.2 V, depending on the layer, so only the mean of many is a prediction. A state's shares are as our DFT code divides it among the atoms, and another division would give other shares.", "caution": "Some of these results are doubtful; see the notes after them.", "zero_of_the_shifts": "The blank only adds HfO₂ to HfO₂, which should shift nothing, yet its vacuum step lies 0.41 ± 0.05 V from that of the stack with no layer, for an unknown cause. So the zero of these shifts is unsure by about that much, and those from the blank were mostly more negative than the measured ones.", "threshold_shift_of_all_cells_V": {"mean": -0.715, "standard_error": 0.075, "cells": 128, "mean_from_the_stack_with_no_layer": -0.305}, "r2SCAN": {"vacuum_step_hafnia_less_silica_eV": -0.749, "slab_gap_eV": 4.266, "highest_filled_state_shares": {"O": 0.94, "Si": 0.01, "Hf": 0.02, "Ho": 0.03}, "lowest_empty_state_shares": {"O": 0.61, "Si": 0.12, "Hf": 0.02, "Ho": 0.25}, "threshold_shift_V": -0.659, "largest_force_left_eV_per_angstrom": 0.378, "dopants": {"Ho": {"effective_coordination_number": 5.34, "oxygen_bond_angstrom": 2.247, "share_of_its_oxygens_on_Si": 0.41, "share_of_its_oxygens_on_Hf": 0.51}}, "Si_O_Si_bridges": 41, "oxygens_on_one_Si": 14, "O_O_bonds": 0}, "structure_from_the_learned_potentials": {"cell_angstrom": [10.5, 10.5, 31.0], "elements": "O O Si O O O O O O O Si O O O Si Si O O Si Si O O Si Si O O Si O Si Si O Si Si Si Si Si O Si Si O Si O Si O O O O O Si O O O O O O Si O O O O O O O Si O O Si O O O O O Hf O O Hf O O O O O Hf Hf Hf O Hf O O O O Hf O O O Hf O O Hf Hf O O O O O O O Hf O O O Hf Hf Hf O O O O O O O O Hf O O O Hf Hf Hf O Hf O Hf O O Hf O O O O Hf Hf Hf O O Ho O Ho O O Ho O O O Ho O Ho O Ho Ho O Ho O O Ho O Ho Ho O O O O O O Ho", "tags": "010111010010110100001001011111000111000000000101000011110111110111111000211212212211112222212211112211211212211121122121221121121222211211221221111111111111111111111111111111", "positions_angstrom": [[8.918, 8.432, 8.598], [2.026, 5.728, 12.668], [9.775, 1.052, 7.365], [7.884, 10.106, 10.36], [1.039, 1.88, 14.269], [5.764, 0.802, 11.503], [4.837, 8.443, 8.196], [2.855, 9.898, 15.718], [6.283, 1.078, 8.812], [0.777, 1.049, 6.777], [7.936, 7.424, 12.518], [5.702, 6.305, 5.768], [0.122, 9.711, 10.408], [4.876, 6.602, 10.182], [7.134, 6.383, 6.64], [1.669, 1.666, 12.764], [3.78, 4.45, 5.513], [2.109, 9.531, 5.652], [1.842, 8.138, 6.494], [5.511, 2.351, 8.167], [0.091, 9.955, 15.733], [2.535, 3.349, 7.467], [4.111, 5.93, 6.164], [8.02, 3.801, 10.622], [6.579, 3.515, 7.944], [1.473, 7.962, 14.372], [0.578, 0.824, 10.129], [2.311, 3.239, 12.536], [6.969, 9.821, 14.375], [9.11, 9.047, 10.114], [4.159, 5.885, 7.788], [8.142, 3.76, 7.666], [2.794, 3.078, 9.036], [8.606, 4.586, 13.398], [2.818, 4.591, 11.718], [2.634, 6.919, 13.807], [8.94, 2.442, 7.065], [2.239, 0.499, 6.351], [9.228, 8.556, 7.008], [8.087, 7.658, 6.238], [5.133, 6.892, 8.631], [8.111, 5.044, 6.641], [3.501, 2.99, 6.202], [4.367, 2.756, 9.235], [4.866, 2.257, 6.692], [2.856, 0.645, 12.734], [2.849, 6.98, 5.845], [6.604, 4.594, 10.732], [3.508, 9.333, 8.526], [3.264, 0.193, 7.632], [6.653, 6.576, 8.182], [2.259, 8.384, 8.063], [8.829, 7.832, 11.209], [2.867, 5.871, 15.079], [9.84, 4.106, 14.339], [1.466, 9.043, 15.618], [0.204, 7.961, 6.55], [2.502, 4.305, 10.144], [7.753, 2.216, 10.761], [8.563, 6.26, 13.492], [6.464, 6.812, 12.141], [7.736, 0.789, 14.505], [8.663, 4.085, 9.177], [6.883, 0.888, 10.351], [3.502, 9.634, 10.083], [8.989, 4.304, 11.812], [5.614, 5.713, 11.314], [1.835, 1.785, 9.542], [7.252, 3.802, 13.773], [9.102, 10.183, 6.756], [2.8, 1.732, 5.42], [9.939, 0.973, 8.985], [10.327, 7.993, 25.154], [5.107, 10.32, 21.912], [8.528, 10.402, 21.848], [6.826, 2.746, 25.156], [1.644, 5.121, 21.832], [1.579, 4.039, 25.528], [3.326, 1.27, 23.766], [8.524, 0.492, 17.906], [10.325, 9.245, 23.57], [3.326, 2.744, 25.154], [6.778, 9.877, 17.751], [10.36, 8.935, 21.484], [6.877, 10.185, 19.839], [8.584, 6.377, 20.104], [8.577, 1.6, 25.58], [3.326, 6.521, 23.768], [6.828, 6.52, 23.768], [8.575, 9.289, 25.528], [8.577, 5.408, 24.055], [8.636, 7.854, 21.634], [10.327, 6.523, 23.764], [1.575, 1.598, 25.578], [1.61, 1.092, 20.028], [8.603, 2.559, 21.581], [3.332, 7.567, 19.74], [10.344, 3.653, 21.49], [3.327, 7.994, 25.155], [5.076, 1.598, 25.58], [1.569, 10.376, 21.868], [10.373, 7.587, 19.75], [10.326, 1.272, 23.767], [10.322, 5.027, 20.022], [5.562, 5.219, 17.264], [5.077, 6.848, 25.58], [5.071, 6.355, 20.321], [6.826, 9.244, 23.571], [10.326, 3.995, 23.574], [1.867, 3.476, 16.586], [6.829, 8.934, 21.486], [8.604, 1.082, 20.082], [6.828, 7.993, 25.155], [6.678, 4.926, 19.898], [1.584, 7.818, 21.634], [5.072, 4.039, 25.528], [8.573, 4.04, 25.53], [3.476, 5.04, 19.84], [6.827, 1.271, 23.768], [5.072, 5.163, 21.939], [8.579, 6.848, 25.58], [5.076, 0.158, 24.055], [5.02, 7.817, 21.726], [1.544, 2.575, 21.617], [3.326, 3.994, 23.57], [3.309, 3.688, 21.39], [6.843, 3.683, 21.465], [1.575, 0.159, 24.053], [5.092, 2.67, 21.609], [5.076, 5.409, 24.056], [5.076, 9.288, 25.528], [8.575, 0.159, 24.055], [6.826, 3.993, 23.572], [1.49, 8.265, 17.078], [3.306, 8.947, 21.515], [1.574, 9.289, 25.526], [10.336, 2.386, 19.646], [6.974, 2.348, 19.631], [3.326, 9.243, 23.571], [10.326, 2.744, 25.156], [1.602, 6.328, 20.111], [1.576, 5.409, 24.056], [1.575, 6.848, 25.58], [3.204, 2.364, 19.738], [10.499, 4.096, 17.998], [3.272, 10.191, 19.95], [3.311, 5.1, 17.15], [8.961, 3.032, 16.886], [0.492, 1.429, 11.656], [6.94, 6.96, 16.933], [4.45, 2.56, 15.129], [3.78, 7.719, 13.09], [5.507, 10.28, 13.913], [7.109, 3.788, 17.914], [8.478, 5.526, 18.079], [4.217, 9.653, 12.11], [1.536, 5.707, 18.168], [3.133, 1.464, 16.368], [5.872, 2.053, 13.614], [6.987, 9.083, 15.819], [9.543, 1.5, 15.475], [8.515, 5.146, 21.838], [10.294, 10.282, 19.947], [5.031, 1.114, 20.07], [4.977, 0.497, 17.742], [1.443, 4.126, 14.473], [3.393, 9.163, 17.971], [6.8, 7.402, 20.038], [4.402, 4.852, 12.02], [5.412, 8.241, 17.794], [8.206, 8.326, 17.988], [1.699, 0.539, 18.066], [7.703, 8.79, 13.351], [10.16, 9.278, 17.956]]}, "structure_after_r2SCAN": {"cell_angstrom": [10.5, 10.5, 31.0], "elements": "O O Si O O O O O O O Si O O O Si Si O O Si Si O O Si Si O O Si O Si Si O Si Si Si Si Si O Si Si O Si O Si O O O O O Si O O O O O O Si O O O O O O O Si O O Si O O O O O Hf O O Hf O O O O O Hf Hf Hf O Hf O O O O Hf O O O Hf O O Hf Hf O O O O O O O Hf O O O Hf Hf Hf O O O O O O O O Hf O O O Hf Hf Hf O Hf O Hf O O Hf O O O O Hf Hf Hf O O Ho O Ho O O Ho O O O Ho O Ho O Ho Ho O Ho O O Ho O Ho Ho O O O O O O Ho", "tags": "010111010010110100001001011111000111000000000101000011110111110111111000211212212211112222212211112211211212211121122121221121121222211211221221111111111111111111111111111111", "positions_angstrom": [[8.918, 8.432, 8.598], [2.086, 5.84, 12.264], [9.775, 1.052, 7.365], [7.94, 10.156, 10.315], [0.928, 1.967, 14.069], [5.796, 0.881, 11.484], [4.837, 8.443, 8.196], [3.009, 9.733, 15.01], [6.283, 1.078, 8.812], [0.777, 1.049, 6.777], [7.732, 7.551, 12.346], [5.702, 6.305, 5.768], [0.181, 9.664, 10.321], [4.79, 6.508, 10.138], [7.134, 6.383, 6.64], [1.617, 1.75, 12.618], [3.78, 4.45, 5.513], [2.109, 9.531, 5.652], [1.842, 8.138, 6.494], [5.511, 2.351, 8.167], [0.238, 9.725, 15.148], [2.535, 3.349, 7.467], [4.111, 5.93, 6.164], [8.004, 3.822, 10.618], [6.579, 3.515, 7.944], [1.554, 7.8, 13.856], [0.613, 0.778, 10.063], [2.15, 3.321, 12.313], [6.909, 10.056, 13.951], [9.137, 9.071, 10.088], [4.159, 5.885, 7.788], [8.142, 3.76, 7.666], [2.794, 3.078, 9.036], [8.516, 4.915, 13.426], [2.806, 4.603, 11.518], [2.824, 6.868, 13.415], [8.94, 2.442, 7.065], [2.239, 0.499, 6.351], [9.228, 8.556, 7.008], [8.087, 7.658, 6.238], [5.133, 6.892, 8.631], [8.111, 5.044, 6.641], [3.501, 2.99, 6.202], [4.367, 2.756, 9.235], [4.866, 2.257, 6.692], [2.932, 0.886, 12.757], [2.849, 6.98, 5.845], [6.489, 4.396, 10.595], [3.508, 9.333, 8.526], [3.264, 0.193, 7.632], [6.653, 6.576, 8.182], [2.259, 8.384, 8.063], [8.836, 7.881, 11.202], [3.062, 5.76, 14.608], [9.837, 4.743, 14.319], [1.632, 8.884, 15.073], [0.204, 7.961, 6.55], [2.468, 4.376, 9.967], [7.856, 2.224, 10.79], [8.272, 6.616, 13.615], [6.521, 6.583, 11.923], [7.777, 0.958, 13.908], [8.663, 4.085, 9.177], [6.931, 0.928, 10.347], [3.513, 9.668, 10.086], [8.818, 4.541, 11.834], [5.564, 5.561, 11.181], [1.864, 1.772, 9.543], [7.227, 4.084, 13.9], [9.102, 10.183, 6.756], [2.8, 1.732, 5.42], [9.939, 0.973, 8.985], [10.596, 7.894, 24.354], [5.358, 10.211, 21.114], [8.848, 10.314, 21.089], [7.095, 2.646, 24.357], [1.932, 5.022, 20.993], [1.848, 3.939, 24.729], [3.595, 1.171, 22.967], [8.835, 0.247, 17.176], [10.594, 9.145, 22.771], [3.595, 2.644, 24.355], [7.013, 9.591, 17.175], [10.639, 8.83, 20.713], [7.2, 10.093, 19.161], [8.809, 6.311, 19.259], [8.846, 1.5, 24.781], [3.595, 6.422, 22.969], [7.096, 6.421, 22.969], [8.844, 9.189, 24.729], [8.846, 5.308, 23.256], [8.899, 7.767, 20.804], [10.596, 6.423, 22.965], [1.844, 1.498, 24.779], [1.893, 1.014, 19.261], [8.878, 2.466, 20.821], [3.62, 7.46, 18.932], [10.61, 3.577, 20.699], [3.596, 7.895, 24.356], [5.345, 1.498, 24.78], [1.845, 10.284, 21.087], [10.648, 7.473, 18.968], [10.595, 1.172, 22.968], [10.538, 4.954, 19.241], [5.817, 5.262, 16.642], [5.346, 6.748, 24.781], [5.334, 6.249, 19.497], [7.094, 9.144, 22.772], [10.594, 3.896, 22.774], [1.906, 3.365, 15.987], [7.071, 8.802, 20.737], [8.892, 0.996, 19.346], [7.097, 7.894, 24.356], [6.972, 4.841, 19.128], [1.856, 7.718, 20.83], [5.341, 3.939, 24.729], [8.842, 3.941, 24.731], [3.794, 4.893, 18.975], [7.096, 1.172, 22.969], [5.318, 5.065, 21.128], [8.848, 6.748, 24.781], [5.345, 0.058, 23.256], [5.26, 7.698, 20.94], [1.819, 2.484, 20.823], [3.595, 3.895, 22.771], [3.6, 3.591, 20.59], [7.119, 3.584, 20.683], [1.844, 0.059, 23.254], [5.37, 2.568, 20.826], [5.345, 5.309, 23.256], [5.345, 9.189, 24.729], [8.844, 0.06, 23.256], [7.095, 3.894, 22.773], [1.752, 8.17, 16.536], [3.566, 8.839, 20.712], [1.843, 9.189, 24.727], [10.595, 2.295, 18.891], [7.242, 2.237, 18.871], [3.596, 9.143, 22.772], [10.596, 2.645, 24.357], [1.871, 6.225, 19.261], [1.844, 5.309, 23.256], [1.844, 6.748, 24.781], [3.505, 2.259, 18.969], [10.614, 4.021, 17.27], [3.515, 10.084, 19.138], [3.677, 4.684, 16.529], [9.057, 2.806, 16.329], [0.452, 1.355, 11.577], [7.278, 6.77, 16.007], [4.571, 2.868, 15.187], [4.011, 7.719, 12.822], [5.406, 10.629, 13.964], [7.254, 3.713, 17.179], [8.707, 5.372, 17.268], [4.256, 9.805, 12.118], [1.796, 5.53, 17.381], [2.948, 1.394, 15.533], [5.885, 2.33, 13.575], [7.465, 9.19, 15.189], [9.53, 1.11, 15.228], [8.77, 5.058, 21.057], [10.592, 10.179, 19.175], [5.306, 0.999, 19.301], [5.346, 0.225, 17.14], [1.355, 4.324, 14.17], [3.754, 9.053, 17.187], [7.016, 7.337, 19.265], [4.391, 4.678, 11.926], [5.708, 8.055, 16.899], [8.48, 7.998, 17.311], [1.962, 0.571, 17.26], [7.034, 8.97, 12.714], [10.368, 9.016, 17.334]]}, "notes_on_the_results": {"known_limit": "Where our DFT code holds a lanthanide's 4f shell in the core, it uses pslibrary's PAW files with an added f projector. That projector was set by agreement with VASP, so a repeat in VASP isn't wholly independent. "}, "run_times": ["melt and quench of 2 cells with the learned potential PET-MAD, 64 runs (174 atoms): 2,765 to 5,926 s each on 4 vCPUs (AMD EPYC, Intel Xeon).", "r²SCAN relaxation in our DFT code, 128 runs (174 atoms): 174 to 1,104 s each on 16 vCPUs (AMD EPYC, Intel Xeon).", "HSE06 single point in our DFT code, 4 runs (174 atoms): 585 to 1,023 s each on 16 vCPUs (AMD EPYC, Intel Xeon)."]}